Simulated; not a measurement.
{"formula": "Ra2MnBr6", "space_group": "P2_1/c", "property": "band gap", "method": {"name": "HSE06, without phonons or spin–orbit coupling, but for the values that name the coupling", "program": "dft"}, "notes": ["Excitations within a partly filled d shell can absorb light far below this gap.", "That is with the moments along c, and is only an estimate, since a magnet's band edges may be other states in the two methods.", "Coordinates of k are in the reciprocal axes of the conventional cell.", "The remaining notes are on the crystal's structure and ground state.", "Nearly all the compounds of Ra from which the hull is built are copies of like elements' compounds, so a missing competing phase is likelier than usual.", "r²SCAN+U+rVV10 can choose the wrong magnetic order, or give one to a crystal that really has none."], "structure": {"cell": {"a": 7.03, "b": 8.354, "c": 12.628, "beta": 125.24}, "sites": [["Ra", "4e", 0.1992, 0.0994, 0.7423], ["Mn", "2a", 0, 0, 0], ["Br", "4e", 0.1253, 0.2082, 0.4567], ["Br", "4e", 0.2788, 0.6696, 0.4589], ["Br", "4e", 0.3328, 0.0138, 0.2528]], "relaxed_in": "r²SCAN+U+rVV10 (U = 1.7 eV on Mn)", "starting_structure": "a guess, made by putting other elements into another crystal's structure, with its cell estimated from like compounds, by learned potentials and a fit to DFT's volumes"}, "values": {"band_gap_eV": 4.82, "gap_type": "indirect, but nearly direct", "valence_top_at": "zone-boundary point k = (0, 0.5, 0.5)", "conduction_bottom_at": "Γ", "least_direct_gap_eV": 4.83, "least_direct_gap_at": "Γ", "band_gap_with_spin_orbit_eV": 4.77, "sizes_of_the_largest_moments_within_atomic_spheres_μB": {"Mn": 4.54}}, "ground_state": {"method": "r²SCAN+U+rVV10", "program": "dft", "energy_above_hull_meV_per_atom": 6, "band_gap_eV": 4.12, "band_gap_with_spin_orbit_eV": 4.07, "magnetic_order": "antiferromagnetic"}, "notes_on_the_results": {"notes": ["The gap with spin–orbit coupling is HSE06's, less the 0.05 eV that the coupling takes from the gap in r²SCAN+U+rVV10 on this structure.", "The remaining notes are on the crystal's structure and ground state.", "The spins lie 7.0 Å or more apart and hardly couple, so they would be paramagnetic at all but the lowest temperatures."], "on_the_method": {"known_error": "We have no test on such salts of divalent manganese, and in our tests on ten ionic halides without moments, to which it gave 4 to 6 eV, HSE06 was 1.1 to 2.6 eV narrower than the measured band gap."}}, "run_times": {"this_property": ["HSE06 single point with band energies (18 atoms, 8 k-points, bands at 3 k-points, spin-polarised): 51 s on 32 vCPUs (Intel Xeon)."]}}